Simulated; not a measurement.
{"material": "amorphous Ta₇₁Si₂₄Ga₅ oxide", "nominal_atomic_percent": {"Ga": 1.5, "O": 69.97, "Si": 7.21, "Ta": 21.32}, "how_its_cells_were_made": "The learned potential PET-MAD-S 1.6 cooled 6 melts of about 101 atoms (starting temperature 4200 to 4500 K) at 93 to 98 K/ps, with its pressure corrected to DFT's, to 45% of their starting temperature, and then to 300 K in a few ps. VASP, in r²SCAN+rVV10 without spin, then relaxed each glass's atoms and volume at 0 K. Springs kept the hot anions from pairing. So fast a quench leaves more disorder than a real glass has, and the composition may really crystallise or unmix.", "cell": "Number 4 of 6. One cell's values scatter about the glass's.", "atoms_in_the_cell": {"Ga": 2, "O": 72, "Si": 7, "Ta": 22}, "structure": {"method": "A learned potential's quench, last relaxed in r²SCAN+rVV10 by our DFT code.", "cubic_cell_side_angstrom": 11.427, "positions_angstrom": {"Ga": [[10.21, 4.97, 3.93], [8.94, 3.49, 0.42]], "O": [[8.69, 1.88, 5.66], [6.35, 9.47, 8.82], [10.03, 3.95, 5.44], [1.15, 2.4, 6.07], [9.7, 8.98, 8.66], [2.94, 1.99, 8.32], [3.09, 7.95, 2.05], [1.77, 6.89, 4.05], [0.76, 7.52, 9.22], [7.26, 6.89, 4.42], [8.96, 6.64, 9.82], [10.39, 4.27, 10.96], [4.58, 3.88, 7.58], [1.86, 3.74, 1.05], [11.19, 5.23, 8.73], [3.42, 10.95, 8.81], [8.38, 1.03, 3.06], [4.42, 10.81, 4.4], [3.94, 8.33, 4.93], [3.74, 5.69, 0.76], [4.57, 6.09, 3.53], [7.69, 4.61, 11.07], [1.84, 4.29, 7.7], [0.92, 11.22, 8.0], [8.47, 11.2, 9.15], [6.19, 1.0, 9.98], [0.34, 8.86, 3.99], [2.8, 11.19, 2.37], [2.03, 0.14, 11.09], [0.37, 9.15, 6.52], [8.69, 4.8, 2.92], [0.59, 2.18, 9.63], [3.16, 4.55, 5.41], [6.28, 1.27, 4.52], [2.2, 2.11, 3.33], [6.18, 3.51, 3.01], [10.57, 6.62, 4.5], [4.97, 6.4, 6.32], [7.02, 2.5, 7.33], [5.46, 8.18, 0.36], [1.15, 9.56, 1.26], [10.97, 1.75, 3.79], [10.59, 7.88, 2.09], [6.46, 9.33, 5.0], [5.63, 0.24, 7.35], [7.27, 10.54, 0.25], [8.1, 10.85, 6.54], [0.35, 4.35, 3.26], [10.73, 0.16, 6.07], [9.51, 0.28, 0.4], [6.45, 6.13, 1.92], [10.18, 10.44, 2.78], [10.16, 2.68, 7.54], [5.37, 8.94, 2.71], [7.54, 2.14, 0.87], [8.64, 4.47, 8.47], [9.0, 8.81, 4.31], [1.19, 6.34, 1.17], [1.74, 11.09, 5.36], [6.56, 5.88, 9.02], [10.28, 2.69, 1.58], [1.89, 6.73, 6.59], [0.57, 0.81, 1.61], [1.95, 5.17, 10.34], [5.57, 0.36, 1.99], [3.6, 6.41, 8.78], [10.53, 6.93, 6.93], [4.6, 10.58, 11.01], [7.97, 8.18, 6.71], [9.07, 2.3, 10.09], [7.37, 4.54, 5.47], [3.7, 1.75, 5.48]], "Si": [[1.69, 11.09, 1.19], [2.19, 5.24, 0.5], [7.96, 5.37, 9.71], [7.69, 8.27, 5.11], [0.59, 10.73, 6.48], [10.24, 8.91, 3.29], [5.02, 9.32, 4.27]], "Ta": [[0.79, 2.85, 2.33], [10.42, 7.22, 8.73], [10.01, 0.73, 2.12], [6.69, 1.72, 2.62], [5.67, 10.06, 0.95], [10.79, 2.03, 5.66], [1.2, 7.89, 2.27], [1.93, 0.74, 9.25], [10.64, 3.41, 9.33], [5.24, 11.03, 9.13], [0.42, 7.49, 5.55], [1.72, 5.89, 8.62], [3.47, 6.42, 4.99], [5.04, 5.61, 7.96], [8.04, 0.79, 10.64], [8.43, 3.62, 6.69], [8.07, 9.66, 7.98], [2.95, 3.09, 6.65], [6.99, 0.96, 6.2], [4.76, 7.02, 1.65], [2.94, 0.52, 4.22], [6.98, 5.23, 3.49]]}}, "density": {"method": "The volume that VASP's r²SCAN+rVV10 gave after the learned potential's quench.", "known_error": "It was 4% from the measured density (root mean square) in 45 oxide glasses and dense films.", "g_per_cm3": 6.09}, "thermal_conductivity": {"method": "Calculated by the harmonic theory of Allen and Feldman, in r²SCAN+rVV10 without spin, by our plane-wave PAW DFT code. That relaxed the cell's atoms again at its volume, to 0.003 eV/Å, and found its force constants by perturbation theory, at 500 eV and Γ. They were interpolated to 4×4×4 wavevectors, with the long-ranged forces of the Born charges. A mode's diffusivity sums its couplings to the others by the heat flux, and we gave that sum's delta function a Gaussian's standard deviation of 1.2 meV, which is four spacings of the lower half of the modes. The modes have Bose–Einstein statistics, and the structure is frozen at every temperature. Anharmonicity, the long free paths of sound waves, any electrons' heat and a film's interfaces are left out.", "known_error": "It usually reads low, and it failed its check on films. For about 55 bulk oxide glasses at room temperature, it gave a median 0.8 of the measured value, and 0.65 to 1.1 for eight in ten. About a quarter of those were measured as diffusivities, which we multiplied by our own heat capacities. For 19 oxide and nitride films the median was 0.8 too, but that range was 0.5 to 1.6, and it predicted the changes between one laboratory's films no better than assuming none. In–Zn and In–Ga–Zn oxides read 0.45 to 0.75, and no oxide of Hf or Zr could be checked. Other temperatures are nearly unchecked, and the cold values can be much lower still, as Si₃N₄'s was at 100 K.", "at_300_k_w_per_m_k": 0.583, "along_x_y_and_z_at_300_k_w_per_m_k": [0.566, 0.581, 0.603], "by_temperature_w_per_m_k": {"100 K": 0.306, "150 K": 0.41, "200 K": 0.485, "250 K": 0.541, "300 K": 0.583, "400 K": 0.643, "500 K": 0.679, "600 K": 0.702}}, "dielectric_response": {"method": "Perturbation theory in r²SCAN+rVV10 by our DFT code, on a shifted 2×2×2 mesh, with the ions' part from the harmonic modes at Γ. One soft mode can dominate that part in a cell.", "known_error": "These weren't themselves checked against measurements. In 356 oxide cells both constants were a median 2% above those of a method in VASP, whose static constant erred by about 25% against measured oxides. That one was 1.6 to 1.8 times too high for five of nine films with much La or Zr, and only 0.4 to 0.6 of the four highest measured constants, those of Nb₂O₅, SrTa₂O₆, LaLuO₃ and a bismuth borate.", "electronic_dielectric_constant": 3.59, "static_dielectric_constant": 13.7, "mean_born_charges_e": {"Ga": 3.21, "O": -2.26, "Si": 4.06, "Ta": 5.83}}, "run_times": ["r²SCAN+rVV10 relaxation, perturbation theory with a field and Allen–Feldman sums in our DFT code (103 atoms): 592 s on 16 vCPUs (AMD EPYC)."]}